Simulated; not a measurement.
{"formula": "Sr2ScPd3Sb4", "space_group": "P-4m2", "property": "Bader charges", "method": {"name": "r²SCAN, with Bader's analysis of the density", "program": "our DFT code", "known_error": "In our tests on over 100 crystals, our DFT code's and VASP's mean charges of an element differed by 0.01 e in the median, and by about 0.3 e at most, in perchlorates, where our DFT code's match a calculation with all the electrons."}, "notes": ["Sites are numbered by element in the order of the structure's list, and are given only where an element's atoms differ by 0.05 e or more.", "A Bader charge is not an oxidation state: in a salt it's usually smaller, and in an alloy it also counts how the atoms share the space.", "Our own script averages the atoms' charges, and gives any maximum of the density on a bond between two like atoms of a non-metal or metalloid to those atoms.", "Electrons between the atoms, as in an electride, count as an atom's unless the density has a maximum there.", "The values leave out spin–orbit coupling."], "values": {"mean_charges_e": {"Sr": 1.44, "Sc": 1.52, "Pd": -0.75, "Sb": -0.54}, "charges_of_unlike_sites_e": {"Sb1": 0.0, "Sb2": 0.01, "Sb3": -1.09}, "mean_basin_volumes_Å3": {"Sr": 20.0, "Sc": 12.7, "Pd": 24.0, "Sb": 30.1}}, "structure": {"cell": {"a": 4.573, "c": 11.722}, "sites": [["Sr", "2g", 0, 0.5, 0.259], ["Sc", "1a", 0, 0, 0], ["Pd", "1b", 0.5, 0.5, 0], ["Pd", "2g", 0, 0.5, 0.6254], ["Sb", "1c", 0.5, 0.5, 0.5], ["Sb", "1d", 0, 0, 0.5], ["Sb", "2g", 0, 0.5, 0.8568]], "relaxed_in": "r²SCAN", "starting_structure": "a calculated one from the Alexandria database"}, "ground_state": {"method": "r²SCAN", "program": "our DFT code", "energy_above_hull_meV_per_atom": 71, "magnetic_order": "none"}, "run_times": {"this_property": ["Our DFT code, r²SCAN single point with Bader charges (10 atoms, 384 k-points): 58 s on 4 vCPUs (Intel Xeon)."]}}